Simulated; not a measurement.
{"material": "amorphous Si₁O₁.₂₂N₀.₅₂ on InAlAs₂", "family": "amorphous insulators on silicon, germanium and other cubic channels", "design": {"channel": "InAlAs2", "host": "Si", "guest": null, "share": 0.2, "nitrogen": 0.3}, "what": "one periodic stack of amorphous Si₁O₁.₂₂N₀.₅₂ and InAlAs₂(001), with two interfaces", "formula": "Al24In24As40N36O82Si62", "method": "A stack is periodic, with two abrupt interfaces on InAlAs₂(001), and has no native oxide, interlayer, hydrogen or fixed charge. Both of the channel's faces end in Al and In. The insulator has just enough extra anions to take the electrons of the faces' cut bonds. The channel is an unstrained, ordered cell of eight atoms, and not a random alloy. The insulator was melted and quenched between the faces by the learned potential PET-MAD, with every mass set to 25 u, under restraints that keep the channel whole, its back bonds free of anions, the anions apart and the film unpolarised. Then r²SCAN relaxed it for up to about eight steps at one k-point, with the channel's inner planes held, and lined up the two sides by the potentials at their atoms. The insulator's edges are medians over 6 cells of the glass alone, which PET-MAD quenched and r²SCAN relaxed. They are from PBE0 with 1/ε∞ of exact exchange, in one snapshot of PET-MAD's zero-point and 300 K vibrations. The channel's edges are HSE06's at r²SCAN's lattice, with the valence edge raised as spin–orbit coupling raises r²SCAN's. The code is our DFT code, but for the channel's lattice and spin–orbit shift and the glass's ε∞, which are VASP's.", "check_against_measurements": {"summary": "This method failed its check, against internal photoemission from one group on 12 channels and photoemission from seven groups on silicon. Between channels, a change in the insulator's conduction edge over the channel's valence edge was 0.68 eV off (root mean square), where 0.5 was allowed and predicting no change gives 0.70. A change of insulator was 0.69 eV off for electrons, against 0.64, and 0.87 for holes, against 0.92. Without silica, both were about twice as far off as predicting no change. Against internal photoemission, the conduction edges of insulators other than silica lay 0.5 eV too low on silicon, on average, and 0.5 eV too high on germanium. Barriers for holes were 0.7 eV too high on average, and Al₂O₃'s and HfO₂'s on silicon 0.9 to 2.3 eV too high. Nine of the alloy channels weren't compared, SiGe among them. The channel's gap, which the barrier for electrons subtracts, is unchecked, as are the density, the permittivity and the bonds.", "properties": {}}, "caveats": ["The potential feels no long-range field, and it sets where the ions near the interface end up, and so the interface's dipole. Melting eight pairs again in r²SCAN moved their mean barriers by up to 0.7 eV, and the standard errors leave that out.", "A stack has a gap if r²SCAN gives it over 0.3 eV at its one k-point. The others are averaged in, and the mean is unsound if they are the majority.", "By our own rule, a cell is partly crystallised if its cations' strongest Bragg peak is over half a perfect crystal's. Glassy ones have 0.15 to 0.4 of it, and some lie between.", "The hybrid's gaps of these glasses can miss those of real films by about 2 eV either way. Silica's is 9.9 eV against a measured 8.9 (Afanas'ev and Stesmans, 2000)."], "this_stack": {"electron_barrier_ev": 2.774, "hole_barrier_ev": 2.439, "r2scan_gap_at_one_k_point_ev": 1.609}, "mean_of_all_stacks": {"electron_barrier_ev": 2.611, "hole_barrier_ev": 2.604, "percent_with_a_gap": 90.0}, "partly_crystallised": false, "strongest_bragg_peak_of_the_cations": 0.155, "mean_atom_of_the_channel_faces": {"bonds_to_insulator_anions": 2.0, "bonds_to_insulator_cations": 0.25, "bonds_along_the_face": 0.0, "share_with_under_four_bonds": 0.125}, "largest_force_left_ev_angstrom": 0.132, "quench_ps": 13.8, "structure_from_learned_potential": {"lattice_angstrom": [[11.771, 0.0, 0.0], [0.0, 11.771, 0.0], [0.0, 0.0, 32.792]], "sites_fractional": [["Al", 0.9858, 0.0105, 0.4475], ["In", 0.2217, 0.2768, 0.4571], ["Al", 0.9705, 0.5388, 0.4563], ["In", 0.2138, 0.7203, 0.4413], ["Al", 0.5245, 0.0095, 0.4591], ["In", 0.7841, 0.2691, 0.4426], ["Al", 0.5208, 0.4956, 0.4399], ["In", 0.7921, 0.8096, 0.459], ["As", 0.0933, 0.3865, 0.4053], ["As", 0.3848, 0.1375, 0.4167], ["As", 0.108, 0.8804, 0.4036], ["As", 0.3809, 0.6191, 0.4033], ["As", 0.6246, 0.3637, 0.3978], ["As", 0.887, 0.124, 0.3979], ["As", 0.6166, 0.8787, 0.4093], ["As", 0.88, 0.6561, 0.4047], ["Al", 0.0057, 0.2545, 0.3574], ["In", 0.2593, 0.0083, 0.3634], ["Al", 0.0018, 0.7537, 0.3574], ["In", 0.2417, 0.4916, 0.359], ["Al", 0.4949, 0.2419, 0.3604], ["In", 0.7411, 0.9952, 0.3587], ["Al", 0.5017, 0.7533, 0.3612], ["In", 0.7576, 0.5106, 0.36], ["As", 0.1142, 0.125, 0.3141], ["As", 0.3858, 0.375, 0.3141], ["As", 0.1142, 0.625, 0.3141], ["As", 0.3858, 0.875, 0.3141], ["As", 0.6142, 0.125, 0.3141], ["As", 0.8858, 0.375, 0.3141], ["As", 0.6142, 0.625, 0.3141], ["As", 0.8858, 0.875, 0.3141], ["Al", 0.0, 0.0, 0.2692], ["In", 0.25, 0.25, 0.2692], ["Al", 0.0, 0.5, 0.2692], ["In", 0.25, 0.75, 0.2692], ["Al", 0.5, 0.0, 0.2692], ["In", 0.75, 0.25, 0.2692], ["Al", 0.5, 0.5, 0.2692], ["In", 0.75, 0.75, 0.2692], ["As", 0.1142, 0.375, 0.2243], ["As", 0.3858, 0.125, 0.2243], ["As", 0.1142, 0.875, 0.2243], ["As", 0.3858, 0.625, 0.2243], ["As", 0.6142, 0.375, 0.2243], ["As", 0.8858, 0.125, 0.2243], ["As", 0.6142, 0.875, 0.2243], ["As", 0.8858, 0.625, 0.2243], ["Al", 0.0, 0.25, 0.1795], ["In", 0.25, 0.0, 0.1795], ["Al", 0.0, 0.75, 0.1795], ["In", 0.25, 0.5, 0.1795], ["Al", 0.5, 0.25, 0.1795], ["In", 0.75, 0.0, 0.1795], ["Al", 0.5, 0.75, 0.1795], ["In", 0.75, 0.5, 0.1795], ["As", 0.1142, 0.125, 0.1346], ["As", 0.3858, 0.375, 0.1346], ["As", 0.1142, 0.625, 0.1346], ["As", 0.3858, 0.875, 0.1346], ["As", 0.6142, 0.125, 0.1346], ["As", 0.8858, 0.375, 0.1346], ["As", 0.6142, 0.625, 0.1346], ["As", 0.8858, 0.875, 0.1346], ["Al", 0.9963, 0.0095, 0.091], ["In", 0.2538, 0.2445, 0.0903], ["Al", 0.9979, 0.5063, 0.0912], ["In", 0.2535, 0.747, 0.0885], ["Al", 0.5085, 0.9937, 0.0886], ["In", 0.7554, 0.2425, 0.0882], ["Al", 0.4969, 0.5058, 0.0913], ["In", 0.7485, 0.7513, 0.0881], ["As", 0.1157, 0.378, 0.0528], ["As", 0.4001, 0.128, 0.0483], ["As", 0.1214, 0.8923, 0.0519], ["As", 0.3907, 0.6221, 0.0421], ["As", 0.616, 0.3843, 0.0519], ["As", 0.8992, 0.1302, 0.0413], ["As", 0.6142, 0.8642, 0.0373], ["As", 0.9077, 0.6505, 0.0454], ["Al", 0.0009, 0.2964, 0.9978], ["In", 0.2755, 0.9898, 0.0066], ["Al", 0.0386, 0.7822, 0.9964], ["In", 0.2317, 0.5084, 0.0022], ["Al", 0.4969, 0.2721, 0.0048], ["In", 0.7877, 0.9703, 0.0018], ["Al", 0.4905, 0.7378, 0.987], ["In", 0.7771, 0.4965, 0.0174], ["N", 0.5962, 0.4083, 0.6905], ["O", 0.1171, 0.5881, 0.4716], ["O", 0.8848, 0.2004, 0.7687], ["O", 0.4909, 0.9225, 0.7795], ["N", 0.0461, 0.776, 0.8131], ["Si", 0.6511, 0.8181, 0.6568], ["O", 0.7067, 0.4663, 0.953], ["N", 0.3565, 0.8526, 0.9665], ["Si", 0.1818, 0.7575, 0.8343], ["O", 0.6312, 0.1303, 0.6472], ["O", 0.1915, 0.948, 0.6766], ["O", 0.3577, 0.0229, 0.5566], ["O", 0.8079, 0.1999, 0.5088], ["N", 0.8986, 0.8796, 0.5767], ["N", 0.3621, 0.3787, 0.7264], ["O", 0.7295, 0.0276, 0.9482], ["Si", 0.8177, 0.3741, 0.9448], ["O", 0.6171, 0.2702, 0.5302], ["Si", 0.4387, 0.6878, 0.9078], ["O", 0.2285, 0.2575, 0.6762], ["O", 0.8169, 0.9941, 0.7843], ["O", 0.2237, 0.1019, 0.9647], ["Si", 0.6816, 0.1449, 0.5272], ["O", 0.9419, 0.5462, 0.6929], ["Si", 0.5646, 0.6272, 0.7662], ["Si", 0.3908, 0.6345, 0.8201], ["O", 0.294, 0.737, 0.6894], ["O", 0.4533, 0.8198, 0.8936], ["N", 0.1651, 0.3912, 0.5088], ["Si", 0.0263, 0.7361, 0.7639], ["O", 0.5763, 0.1379, 0.7887], ["N", 0.4948, 0.6798, 0.5167], ["Si", 0.1552, 0.0642, 0.5068], ["Si", 0.2721, 0.5669, 0.8908], ["O", 0.3128, 0.5624, 0.5146], ["O", 0.6919, 0.8069, 0.7631], ["N", 0.3007, 0.6659, 0.9287], ["Si", 0.222, 0.8443, 0.7076], ["O", 0.4009, 0.3642, 0.9796], ["Si", 0.8152, 0.4605, 0.8606], ["O", 0.5934, 0.1895, 0.9803], ["Si", 0.9697, 0.904, 0.5301], ["O", 0.1322, 0.4266, 0.7161], ["Si", 0.623, 0.6327, 0.4981], ["N", 0.8898, 0.787, 0.7456], ["Si", 0.4092, 0.4201, 0.7758], ["N", 0.6998, 0.5328, 0.8745], ["O", 0.4912, 0.4133, 0.4828], ["Si", 0.5557, 0.8089, 0.5257], ["N", 0.205, 0.2959, 0.5906], ["Si", 0.6207, 0.5254, 0.9167], ["Si", 0.7815, 0.9585, 0.5945], ["N", 0.7086, 0.0702, 0.5707], ["O", 0.9598, 0.4295, 0.626], ["N", 0.4214, 0.3299, 0.8133], ["O", 0.4848, 0.0265, 0.9282], ["O", 0.0649, 0.5036, 0.9139], ["N", 0.5337, 0.4884, 0.7634], ["Si", 0.031, 0.5829, 0.8747], ["N", 0.9026, 0.9329, 0.4854], ["O", 0.7368, 0.104, 0.7197], ["Si", 0.1166, 0.1361, 0.9378], ["O", 0.616, 0.3355, 0.6138], ["N", 0.2816, 0.7838, 0.5361], ["Si", 0.9189, 0.2961, 0.6313], ["O", 0.6189, 0.1792, 0.9014], ["Si", 0.9703, 0.8798, 0.7075], ["N", 0.6962, 0.5988, 0.7444], ["N", 0.898, 0.4021, 0.9857], ["O", 0.9163, 0.6596, 0.6217], ["O", 0.52, 0.6829, 0.8081], ["Si", 0.2593, 0.9725, 0.6345], ["O", 0.7602, 0.5029, 0.6459], ["O", 0.8581, 0.4209, 0.4649], ["O", 0.9493, 0.4111, 0.7602], ["O", 0.941, 0.0091, 0.7207], ["O", 0.1679, 0.6901, 0.9946], ["Si", 0.1673, 0.2264, 0.6331], ["N", 0.5176, 0.7578, 0.6531], ["O", 0.4696, 0.7241, 0.7383], ["Si", 0.9526, 0.8065, 0.8557], ["O", 0.6504, 0.9267, 0.6858], ["O", 0.4266, 0.2148, 0.5855], ["N", 0.342, 0.8758, 0.621], ["O", 0.3088, 0.893, 0.7415], ["O", 0.3945, 0.6634, 0.5902], ["Si", 0.4008, 0.3686, 0.9292], ["O", 0.9694, 0.7022, 0.8875], ["Si", 0.8461, 0.0836, 0.7473], ["Si", 0.3367, 0.9206, 0.5252], ["O", 0.0968, 0.7827, 0.5997], ["Si", 0.1973, 0.0078, 0.8624], ["Si", 0.8475, 0.3326, 0.7776], ["O", 0.135, 0.6054, 0.5524], ["O", 0.2479, 0.9678, 0.4913], ["O", 0.9362, 0.5269, 0.8456], ["N", 0.5452, 0.6486, 0.9403], ["Si", 0.2273, 0.3246, 0.7188], ["Si", 0.7578, 0.721, 0.7298], ["Si", 0.4269, 0.697, 0.6884], ["Si", 0.231, 0.7647, 0.9568], ["N", 0.6737, 0.5057, 0.5193], ["N", 0.7957, 0.2763, 0.6587], ["O", 0.0054, 0.0547, 0.9498], ["O", 0.4017, 0.2368, 0.9167], ["Si", 0.3975, 0.9241, 0.9195], ["O", 0.0326, 0.2271, 0.6451], ["N", 0.2304, 0.0992, 0.6163], ["Si", 0.395, 0.8278, 0.7718], ["O", 0.5135, 0.4339, 0.9146], ["Si", 0.1481, 0.2901, 0.5442], ["O", 0.0526, 0.6043, 0.7572], ["N", 0.6839, 0.7657, 0.5084], ["N", 0.8573, 0.2272, 0.591], ["Si", 0.5667, 0.3995, 0.5237], ["N", 0.4016, 0.5978, 0.8685], ["Si", 0.4805, 0.3346, 0.6012], ["O", 0.3098, 0.9909, 0.891], ["Si", 0.8944, 0.5386, 0.6453], ["Si", 0.3718, 0.6621, 0.5408], ["Si", 0.441, 0.7868, 0.6083], ["O", 0.8215, 0.0363, 0.6337], ["O", 0.4659, 0.9063, 0.5002], ["O", 0.6164, 0.6058, 0.4498], ["N", 0.0875, 0.2781, 0.9487], ["Si", 0.8035, 0.8601, 0.7856], ["O", 0.8107, 0.3648, 0.8232], ["O", 0.7387, 0.3609, 0.7495], ["O", 0.7402, 0.7363, 0.6818], ["N", 0.2727, 0.4288, 0.9105], ["O", 0.066, 0.0051, 0.5382], ["O", 0.5223, 0.8421, 0.5722], ["O", 0.8325, 0.8126, 0.8301], ["O", 0.7868, 0.2414, 0.9475], ["O", 0.9547, 0.9124, 0.888], ["O", 0.0193, 0.2423, 0.536], ["N", 0.3758, 0.1251, 0.7744], ["O", 0.866, 0.392, 0.8999], ["Si", 0.1445, 0.4068, 0.9365], ["Si", 0.3058, 0.1523, 0.5733], ["Si", 0.2397, 0.1361, 0.7831], ["O", 0.4818, 0.4215, 0.5624], ["Si", 0.8881, 0.2664, 0.544], ["N", 0.1796, 0.0539, 0.815], ["O", 0.4139, 0.3778, 0.6418], ["Si", 0.4936, 0.0551, 0.7616], ["O", 0.4531, 0.124, 0.8526], ["Si", 0.8155, 0.4853, 0.5088], ["Si", 0.6823, 0.1539, 0.9446], ["N", 0.2303, 0.1757, 0.5262], ["N", 0.1158, 0.8453, 0.9486], ["O", 0.6247, 0.0785, 0.4891], ["O", 0.0909, 0.1064, 0.4659], ["O", 0.4286, 0.5637, 0.6844], ["O", 0.9161, 0.8606, 0.9724], ["N", 0.3121, 0.7561, 0.8073], ["Si", 0.7543, 0.1569, 0.6209], ["Si", 0.461, 0.1982, 0.8109], ["O", 0.955, 0.8494, 0.66], ["O", 0.865, 0.402, 0.5431], ["O", 0.1849, 0.237, 0.7557], ["N", 0.0916, 0.8182, 0.7272], ["O", 0.1709, 0.8668, 0.8638], ["Si", 0.9988, 0.9213, 0.9359], ["Si", 0.6502, 0.4546, 0.7356], ["Si", 0.6941, 0.3786, 0.6524], ["Si", 0.4873, 0.1415, 0.8992], ["Si", 0.962, 0.7905, 0.614], ["Si", 0.449, 0.4264, 0.6864], ["O", 0.3396, 0.5361, 0.7911], ["O", 0.0518, 0.793, 0.5223], ["O", 0.7058, 0.8523, 0.6137], ["O", 0.8921, 0.596, 0.5], ["Si", 0.0188, 0.4926, 0.7302], ["O", 0.5166, 0.0693, 0.7135], ["Si", 0.1787, 0.5298, 0.5129], ["N", 0.1678, 0.6223, 0.8583], ["Si", 0.1433, 0.7438, 0.5543], ["Si", 0.6366, 0.0625, 0.6895], ["O", 0.1285, 0.1007, 0.89]]}, "structure_after_r2scan": {"lattice_angstrom": [[11.771, 0.0, 0.0], [0.0, 11.771, 0.0], [0.0, 0.0, 32.792]], "sites_fractional": [["Al", 0.9832, 0.9993, 0.4461], ["In", 0.2118, 0.2613, 0.4542], ["Al", 0.9675, 0.524, 0.4552], ["In", 0.2112, 0.7142, 0.4458], ["Al", 0.517, 0.9954, 0.4561], ["In", 0.7759, 0.2572, 0.4414], ["Al", 0.5172, 0.486, 0.438], ["In", 0.7838, 0.7995, 0.4567], ["As", 0.0896, 0.3795, 0.4034], ["As", 0.3799, 0.1302, 0.4159], ["As", 0.1076, 0.8701, 0.4037], ["As", 0.3767, 0.6161, 0.4046], ["As", 0.6231, 0.3564, 0.3961], ["As", 0.8849, 0.1173, 0.3973], ["As", 0.6129, 0.8705, 0.407], ["As", 0.8787, 0.6484, 0.4048], ["Al", 0.0005, 0.2494, 0.3567], ["In", 0.2546, 0.0023, 0.3634], ["Al", 0.9989, 0.7488, 0.3574], ["In", 0.2397, 0.4904, 0.3593], ["Al", 0.4909, 0.2377, 0.3597], ["In", 0.7383, 0.9915, 0.3581], ["Al", 0.4968, 0.7472, 0.3608], ["In", 0.7555, 0.5075, 0.3602], ["As", 0.1142, 0.125, 0.3141], ["As", 0.3858, 0.375, 0.3141], ["As", 0.1142, 0.625, 0.3141], ["As", 0.3858, 0.875, 0.3141], ["As", 0.6142, 0.125, 0.3141], ["As", 0.8858, 0.375, 0.3141], ["As", 0.6142, 0.625, 0.3141], ["As", 0.8858, 0.875, 0.3141], ["Al", 0.0, 0.0, 0.2692], ["In", 0.25, 0.25, 0.2692], ["Al", 0.0, 0.5, 0.2692], ["In", 0.25, 0.75, 0.2692], ["Al", 0.5, 0.0, 0.2692], ["In", 0.75, 0.25, 0.2692], ["Al", 0.5, 0.5, 0.2692], ["In", 0.75, 0.75, 0.2692], ["As", 0.1142, 0.375, 0.2243], ["As", 0.3858, 0.125, 0.2243], ["As", 0.1142, 0.875, 0.2243], ["As", 0.3858, 0.625, 0.2243], ["As", 0.6142, 0.375, 0.2243], ["As", 0.8858, 0.125, 0.2243], ["As", 0.6142, 0.875, 0.2243], ["As", 0.8858, 0.625, 0.2243], ["Al", 0.0, 0.25, 0.1795], ["In", 0.25, 0.0, 0.1795], ["Al", 0.0, 0.75, 0.1795], ["In", 0.25, 0.5, 0.1795], ["Al", 0.5, 0.25, 0.1795], ["In", 0.75, 0.0, 0.1795], ["Al", 0.5, 0.75, 0.1795], ["In", 0.75, 0.5, 0.1795], ["As", 0.1142, 0.125, 0.1346], ["As", 0.3858, 0.375, 0.1346], ["As", 0.1142, 0.625, 0.1346], ["As", 0.3858, 0.875, 0.1346], ["As", 0.6142, 0.125, 0.1346], ["As", 0.8858, 0.375, 0.1346], ["As", 0.6142, 0.625, 0.1346], ["As", 0.8858, 0.875, 0.1346], ["Al", 0.9999, 0.0059, 0.0898], ["In", 0.2517, 0.2448, 0.0902], ["Al", 0.0003, 0.5028, 0.0895], ["In", 0.2524, 0.7501, 0.0897], ["Al", 0.5088, 0.9918, 0.0881], ["In", 0.7556, 0.2408, 0.0881], ["Al", 0.5048, 0.4997, 0.0913], ["In", 0.7478, 0.7507, 0.0878], ["As", 0.1131, 0.3707, 0.0448], ["As", 0.3921, 0.1209, 0.0481], ["As", 0.1175, 0.882, 0.0485], ["As", 0.4071, 0.6336, 0.044], ["As", 0.6143, 0.3761, 0.0484], ["As", 0.897, 0.1249, 0.0396], ["As", 0.6118, 0.8596, 0.0353], ["As", 0.9037, 0.6432, 0.0444], ["Al", 0.9853, 0.2811, 0.9931], ["In", 0.2751, 0.979, 0.0048], ["Al", 0.0303, 0.7622, 0.9954], ["In", 0.2526, 0.512, 0.0126], ["Al", 0.4874, 0.2607, 0.0048], ["In", 0.7866, 0.9618, 0.9999], ["Al", 0.4909, 0.7323, 0.9822], ["In", 0.7763, 0.4893, 0.0138], ["N", 0.5833, 0.3873, 0.687], ["O", 0.1149, 0.5689, 0.4694], ["O", 0.8715, 0.1799, 0.7636], ["O", 0.4782, 0.8976, 0.7766], ["N", 0.0308, 0.7528, 0.8104], ["Si", 0.6389, 0.7964, 0.6525], ["O", 0.6946, 0.4527, 0.95], ["N", 0.349, 0.838, 0.9632], ["Si", 0.1667, 0.7357, 0.8315], ["O", 0.6186, 0.105, 0.643], ["O", 0.1833, 0.9323, 0.6743], ["O", 0.3629, 0.9984, 0.5528], ["O", 0.801, 0.1806, 0.5065], ["N", 0.8895, 0.8559, 0.5731], ["N", 0.3513, 0.3582, 0.7227], ["O", 0.7176, 0.0144, 0.9471], ["Si", 0.8029, 0.3594, 0.9418], ["O", 0.6109, 0.2524, 0.5275], ["Si", 0.4274, 0.6705, 0.9044], ["O", 0.2187, 0.2347, 0.6735], ["O", 0.8043, 0.9736, 0.7801], ["O", 0.2133, 0.0821, 0.961], ["Si", 0.6752, 0.1266, 0.5244], ["O", 0.9308, 0.5248, 0.6905], ["Si", 0.5504, 0.6069, 0.7626], ["Si", 0.3753, 0.6108, 0.8168], ["O", 0.2806, 0.7183, 0.6853], ["O", 0.4381, 0.8019, 0.8893], ["N", 0.1602, 0.368, 0.5061], ["Si", 0.0136, 0.7159, 0.7604], ["O", 0.5647, 0.113, 0.7841], ["N", 0.4909, 0.6589, 0.5142], ["Si", 0.1496, 0.0486, 0.5067], ["Si", 0.2572, 0.5522, 0.8897], ["O", 0.3086, 0.5393, 0.5113], ["O", 0.6783, 0.7882, 0.7587], ["N", 0.2918, 0.6471, 0.9274], ["Si", 0.2097, 0.8249, 0.7046], ["O", 0.3861, 0.3508, 0.9794], ["Si", 0.7959, 0.4354, 0.8563], ["O", 0.5742, 0.1736, 0.978], ["Si", 0.9637, 0.8846, 0.5273], ["O", 0.1222, 0.4062, 0.713], ["Si", 0.6223, 0.6158, 0.4967], ["N", 0.8768, 0.7659, 0.7418], ["Si", 0.3986, 0.3975, 0.7722], ["N", 0.6825, 0.5102, 0.8707], ["O", 0.4902, 0.3991, 0.4798], ["Si", 0.548, 0.79, 0.5228], ["N", 0.1708, 0.3, 0.5918], ["Si", 0.6082, 0.51, 0.9139], ["Si", 0.7717, 0.9346, 0.5909], ["N", 0.7, 0.0479, 0.5673], ["O", 0.9486, 0.4031, 0.6248], ["N", 0.4114, 0.3067, 0.8094], ["O", 0.4735, 0.0105, 0.9243], ["O", 0.0422, 0.4735, 0.9087], ["N", 0.5221, 0.4676, 0.7603], ["Si", 0.012, 0.5601, 0.8702], ["N", 0.8984, 0.9195, 0.483], ["O", 0.7203, 0.0831, 0.7162], ["Si", 0.1042, 0.1081, 0.9344], ["O", 0.6059, 0.3136, 0.6107], ["N", 0.2742, 0.7607, 0.5303], ["Si", 0.9099, 0.2691, 0.6297], ["O", 0.609, 0.1681, 0.9004], ["Si", 0.9573, 0.8585, 0.7033], ["N", 0.6816, 0.5801, 0.7408], ["N", 0.8935, 0.3953, 0.9793], ["O", 0.9064, 0.634, 0.6185], ["O", 0.5026, 0.6635, 0.8041], ["Si", 0.2497, 0.9573, 0.6322], ["O", 0.75, 0.4786, 0.6436], ["O", 0.8564, 0.4054, 0.4633], ["O", 0.9407, 0.3898, 0.7578], ["O", 0.9251, 0.9875, 0.7157], ["O", 0.1649, 0.67, 0.9936], ["Si", 0.154, 0.212, 0.6302], ["N", 0.5024, 0.7416, 0.6495], ["O", 0.4552, 0.7018, 0.7346], ["Si", 0.9357, 0.7835, 0.8524], ["O", 0.642, 0.9041, 0.6819], ["O", 0.4164, 0.1991, 0.5815], ["N", 0.3211, 0.8552, 0.615], ["O", 0.296, 0.8697, 0.7391], ["O", 0.383, 0.6442, 0.5867], ["Si", 0.3873, 0.352, 0.9292], ["O", 0.9481, 0.6766, 0.8836], ["Si", 0.8315, 0.0626, 0.7428], ["Si", 0.3322, 0.8974, 0.5214], ["O", 0.0863, 0.7578, 0.5957], ["Si", 0.1847, 0.9856, 0.8584], ["Si", 0.8358, 0.312, 0.773], ["O", 0.1304, 0.5833, 0.5491], ["O", 0.2423, 0.9532, 0.4899], ["O", 0.9192, 0.5003, 0.8416], ["N", 0.5373, 0.6369, 0.9363], ["Si", 0.2169, 0.3038, 0.7154], ["Si", 0.7441, 0.7009, 0.7258], ["Si", 0.413, 0.6774, 0.6844], ["Si", 0.224, 0.7471, 0.9557], ["N", 0.6721, 0.4879, 0.5177], ["N", 0.7827, 0.2502, 0.655], ["O", 0.9945, 0.0289, 0.9471], ["O", 0.3898, 0.2223, 0.9142], ["Si", 0.386, 0.9082, 0.9155], ["O", 0.0207, 0.1977, 0.6452], ["N", 0.2268, 0.0851, 0.6127], ["Si", 0.3818, 0.8029, 0.7693], ["O", 0.4956, 0.4224, 0.9141], ["Si", 0.1389, 0.2731, 0.5443], ["O", 0.0424, 0.5844, 0.754], ["N", 0.6781, 0.7513, 0.5065], ["N", 0.8518, 0.2012, 0.5883], ["Si", 0.5636, 0.3829, 0.521], ["N", 0.3851, 0.5788, 0.8659], ["Si", 0.4716, 0.3177, 0.5977], ["O", 0.2986, 0.9737, 0.8865], ["Si", 0.8844, 0.5137, 0.6429], ["Si", 0.3667, 0.6392, 0.5372], ["Si", 0.4256, 0.7692, 0.6047], ["O", 0.8105, 0.0109, 0.6305], ["O", 0.4595, 0.8845, 0.4954], ["O", 0.6184, 0.5909, 0.4483], ["N", 0.0704, 0.2518, 0.9434], ["Si", 0.7897, 0.8401, 0.7817], ["O", 0.7929, 0.3418, 0.8183], ["O", 0.7314, 0.3448, 0.7435], ["O", 0.7264, 0.713, 0.6777], ["N", 0.2537, 0.4132, 0.9123], ["O", 0.061, 0.9838, 0.5367], ["O", 0.507, 0.8243, 0.5685], ["O", 0.8169, 0.7924, 0.8263], ["O", 0.7718, 0.2286, 0.9507], ["O", 0.942, 0.8866, 0.8857], ["O", 0.0134, 0.22, 0.5312], ["N", 0.364, 0.1005, 0.7721], ["O", 0.8436, 0.3622, 0.8953], ["Si", 0.1197, 0.3682, 0.9222], ["Si", 0.3095, 0.1189, 0.5697], ["Si", 0.2277, 0.1152, 0.7801], ["O", 0.4762, 0.405, 0.5592], ["Si", 0.8836, 0.2437, 0.5419], ["N", 0.1654, 0.0322, 0.8113], ["O", 0.4028, 0.3591, 0.6378], ["Si", 0.4802, 0.0293, 0.7581], ["O", 0.448, 0.1075, 0.85], ["Si", 0.8145, 0.4667, 0.5079], ["Si", 0.6687, 0.1402, 0.9443], ["N", 0.2243, 0.156, 0.5287], ["N", 0.1038, 0.8183, 0.946], ["O", 0.617, 0.0624, 0.4861], ["O", 0.0894, 0.094, 0.4652], ["O", 0.4167, 0.5442, 0.6803], ["O", 0.9059, 0.8404, 0.971], ["N", 0.2956, 0.731, 0.804], ["Si", 0.7447, 0.1321, 0.6176], ["Si", 0.4523, 0.1753, 0.807], ["O", 0.9444, 0.825, 0.656], ["O", 0.8606, 0.3795, 0.5414], ["O", 0.1755, 0.2171, 0.7528], ["N", 0.0785, 0.7988, 0.7237], ["O", 0.1595, 0.8452, 0.8608], ["Si", 0.9872, 0.8946, 0.9335], ["Si", 0.6379, 0.4358, 0.7317], ["Si", 0.6832, 0.3546, 0.6497], ["Si", 0.4785, 0.1277, 0.8967], ["Si", 0.9518, 0.765, 0.6102], ["Si", 0.437, 0.4068, 0.6825], ["O", 0.3262, 0.5113, 0.7881], ["O", 0.0455, 0.7731, 0.5184], ["O", 0.6943, 0.8279, 0.6092], ["O", 0.8913, 0.5775, 0.4999], ["Si", 0.009, 0.4717, 0.7274], ["O", 0.5012, 0.0408, 0.7096], ["Si", 0.1745, 0.5066, 0.5102], ["N", 0.1508, 0.6011, 0.857], ["Si", 0.1351, 0.7211, 0.5506], ["Si", 0.6222, 0.039, 0.6857], ["O", 0.1144, 0.0771, 0.8864]]}, "definitions": "The barrier for holes is the channel's valence edge less the insulator's, and that for electrons is the insulator's conduction edge less the channel's. By our own rule, the glass's valence edge passes over one filled level for every 20 anions, which in oxides usually puts it 0.2 to 0.7 eV under the highest, and with nitrogen can put it further. Its conduction edge passes over up to as many empty levels that are spread over fewer than ten atoms.", "run_times": ["r²SCAN and HSE06 on the channel's crystal in our DFT code (8 atoms): 322 s on 16 vCPUs (Intel Xeon).", "melt, quench and vibrations of the glass with PET-MAD, 6 runs (118 atoms): 2,823 to 2,901 s each on 4 vCPUs (AMD EPYC).", "r²SCAN relaxation of the glass in our DFT code, 6 runs (118 atoms): 81 to 374 s each on 16 vCPUs (AMD EPYC, Intel Xeon).", "levels of the glass in our DFT code, once with HSE06 and twice with dielectric-dependent PBE0, 6 runs (118 atoms): 159 to 203 s each on 16 vCPUs (AMD EPYC).", "melt and quench of the insulator on the channel with PET-MAD, 10 runs (268 atoms): 621 to 1,804 s each on 16 vCPUs (AMD EPYC, Intel Xeon).", "r²SCAN relaxation of the stack in our DFT code, 10 runs (268 atoms): 190 to 486 s each on 16 vCPUs (AMD EPYC, Intel Xeon)."]}